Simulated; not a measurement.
{"formula": "Sr2MgGe2O7", "space_group": "P-42_1m", "property": "large polarons", "method": {"name": "r²SCAN, by Fröhlich's model and Feynman's solution of it, from the band masses, the Born charges and the vibrations at Γ", "program": "dft", "known_error": "In our tests on six simple semiconductors and halides, the electrons' coupling lay within 20% of the value that follows from measurements in five (listed by Devreese, arXiv:cond-mat/0004497) and was half of it in CuCl (whose measured phonon we took from memory), and holes, edges of d or f bands and compounds of Pb, Bi or Po weren't tested."}, "notes": ["Masses are in electron masses, at the polar phonons' energy from each band edge, and α is the Fröhlich coupling. The model leaves out short-range forces, which can trap a carrier whatever its α.", "Here k is in the reciprocal vectors of the cell that is given.", "The remaining notes are on the crystal's structure and ground state.", "The gap in r²SCAN is typically 20 to 30% too narrow, by our tests."], "structure": {"cell": {"a": 8.175, "c": 5.318}, "sites": [["Sr", "4e", 0.1652, 0.6652, 0.4917], ["Mg", "2a", 0, 0, 0], ["Ge", "4e", 0.3572, 0.8572, 0.0505], ["O", "2c", 0, 0.5, 0.817], ["O", "4e", 0.3615, 0.8615, 0.7261], ["O", "8f", 0.0816, 0.1783, 0.7949]], "relaxed_in": "r²SCAN", "starting_structure": "a calculated one from the Materials Project"}, "values": {"electron_frohlich_coupling": 2.61, "electron_polaron_binding_meV": 133, "electron_polaron_mass_m_e": 0.72, "hole_frohlich_coupling": null, "hole_polaron_binding_meV": null, "hole_polaron_mass_m_e": null, "mean_longitudinal_polar_phonon_meV": 49}, "ground_state": {"method": "r²SCAN", "program": "dft", "energy_above_hull_meV_per_atom": 0, "magnetic_order": "none"}, "notes_on_the_results": {"notes": ["ε∞ is 2.91 and ε₀ is 8.78, and 1/ε∞ − 1/ε₀, as a mean over directions, is 0.229. The longitudinal polar modes that screen most lie between 20 and 102 meV. One mean stands for them only roughly.", "Electrons, at Γ: the conductivity mass is 0.43, and α uses ⟨√m⟩² = 0.43. Summed over the polar modes, α is 2.61, and with a mean phonon of 49 meV the length √(ħ/2mω) is 13.5 Å. The polaron is bound by 133 meV, and its mass is 0.72.", "Holes, at a point near k = (0.22, 0.22, 0.5): their bands are flat in some direction, so they have no mass, and the model doesn't apply."]}, "run_times": {"this_property": ["r²SCAN DFPT Γ-point phonons, permittivity and Born charges with their ground state (24 atoms, 24 k-points, further k-points of its own for the field's response): 78 s on 16 vCPUs (AMD EPYC).", "r²SCAN single point with band energies, 2 runs (24 atoms, 24 k-points): 18 s (bands at 49 k-points) and 28 s (bands at 92 k-points) on 16 vCPUs (AMD EPYC).", "r²SCAN single point with band energies, 3 runs (24 atoms, 24 k-points): from 13 s (bands at 1 k-point) to 22 s (bands at 10 k-points) on 4 vCPUs (AMD EPYC), summing to 55 s.", "Together these used 37 vCPU-minutes."]}}